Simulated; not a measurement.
{"formula": "Ti3SiC2", "space_group": "P6_3/mmc", "property": "the elastic constants, and the bulk, shear and Young's moduli", "method": {"name": "small strains, starting from the crystal as relaxed in BLYP", "program": "our DFT code", "run_in": "BLYP", "as_run": ["Our DFT code strained the relaxed crystal, in BLYP."], "in_general": "The cell is strained slightly along each independent direction, its atoms are relaxed, and the elastic constants are read from the stresses, in the ground state's own method and magnetic order. The moduli are Hill's means for a dense polycrystal at 0 K. They say how a perfect crystal gives at first, and nothing of when it yields or breaks. Our DFT code, VASP or ABINIT gives the forces and stresses, and our own scripts fit the constants to them. Outside our DFT code they also relax the atoms, and they correct VASP's stress for its cutoff."}, "notes": ["Our DFT code strained the relaxed crystal, in BLYP."], "structure": {"cell": {"a": 3.118, "c": 17.864}, "sites": [["Ti", "2a", 0, 0, 0], ["Ti", "4f", "1/3", "2/3", 0.1345], ["Si", "2b", 0, 0, 0.25], ["C", "4f", "1/3", "2/3", 0.5728]], "relaxed_in": "BLYP", "starting_structure": "a measured one from the Crystallography Open Database"}, "values": {"bulk_modulus_in_GPa": 166, "shear_modulus_in_GPa": 122, "Young's_modulus_in_GPa": 294}, "notes_on_the_results": {"notes": ["Elastic constants in GPa (atoms relaxed under strains of about 2%, x along a and y in the plane of a and b): C₁₁ = 330, C₁₂ = 83.6, C₁₃ = 87.1, C₃₃ = 314, C₄₄ = 125.", "A polycrystal, by Hill's mean: bulk modulus 166 GPa, shear modulus 122 GPa, Young's modulus 294 GPa, Poisson's ratio 0.20."]}, "run_times": {"this_calculation": ["Our DFT code, BLYP relaxation in a fixed cell for the elastic constants, 4 runs (12 atoms, 1,936 k-points): from 26 s (4 steps) to 84 s (6 steps) on 16 vCPUs, summing to 3.3 min."]}}